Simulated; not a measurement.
{"formula": "CoPtO2", "space_group": "R-3m", "property": "electric field gradients and quadrupole couplings", "method": {"name": "r²SCAN+U (U = 2.3 eV on Co)", "program": "dft", "known_error": "In our tests on 74 crystals, none a known magnet or with a U, 83 quadrupole couplings lay typically 10% from the measured ones, but small ones can be far off, and in four salts with nearly degenerate d orbitals Fe's Mössbauer splittings were mostly 1.6 to 3 times too large."}, "notes": ["The gradients are for atoms at rest. Vzz is the tensor's principal value of largest size. A coupling is the size of eQVzz/h, for the isotope's tabulated quadrupole moment Q (Stone, IAEA, INDC(NDS)-0833, 2021).", "Spin–orbit coupling is left out, which can move the gradients at and beside Pt. In our tests it moved some heavy elements' by next to nothing, and Bi's in Bi₂Se₃ by over half."], "caution": "Some of these results are doubtful; see the notes after them.", "structure": {"cell": {"a": 2.825, "c": 17.808}, "sites": [["Co", "3a", 0, 0, 0], ["Pt", "3b", 0, 0, 0.5], ["O", "6c", 0, 0, 0.3879]], "relaxed_in": "r²SCAN+U (U = 2.3 eV on Co)", "starting_structure": "a calculated one from the Materials Project"}, "values": {"sites": {"Co": {"Vzz_1e21_V_per_m2": 1.34, "asymmetry": 0.0, "Vzz_axis": "along c", "isotope": "59Co", "quadrupole_coupling_size_MHz": 13.6, "highest_NQR_line_MHz": 2.92}, "Pt": {"Vzz_1e21_V_per_m2": null}, "O": {"Vzz_1e21_V_per_m2": 4.86, "asymmetry": 0.0, "isotope": "17O", "quadrupole_coupling_size_MHz": 3.01, "highest_NQR_line_MHz": 0.902}}}, "ground_state": {"method": "r²SCAN+U", "program": "dft", "energy_above_hull_meV_per_atom": 0, "magnetic_order": "none"}, "notes_on_the_results": {"notes": ["In 10²¹ V/m², Vzz comes out as +9.42 (asymmetry 0.00) at Pt. That isn't given as a value, since it's what is left of large parts that cancel, on which our codes have disagreed.", "By Löwdin's projections, Co's d orbitals hold 7.31 electrons, and dxy + dx²−y² − (dxz + dyz)/2 − dz² is −0.05, with z along the axis of Vzz. These counts move charge from anions to cations, so they compare only between sites with like neighbours, and to about 0.03 electron. A positive imbalance makes Vzz more positive, but uneven p orbitals, which aren't counted, often outweigh it.", "At O, a coarser mesh of k-points may change the gradient by up to a quarter, or by 0.04 × 10²¹ V/m² where it is small.", "The remaining notes are on the crystal's structure and ground state.", "The crystal comes out as a metal with its U, which suits insulators: a U favours moments, and an order of charges or orbitals that would open a gap can be missed."]}, "run_times": {"this_property": ["r²SCAN+U single point with electric field gradients (4 atoms, 25,600 k-points): 26 s on 16 vCPUs (Intel Xeon).", "r²SCAN+U single point with electric field gradients (4 atoms, 10,800 k-points): 25 s on 4 vCPUs (AMD EPYC).", "r²SCAN+U single point (4 atoms, 6,272 k-points): 19 s on 4 vCPUs (AMD EPYC).", "Together these used 9.9 vCPU-minutes."]}}